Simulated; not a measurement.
{"formula": "PtGe2", "space_group": "Pnnm", "property": "electron–phonon coupling and superconductivity", "method": {"name": "Harmonic phonons and their coupling to the electrons by linear response in PBEsol, with spin–orbit coupling, and then the isotropic Eliashberg equations, with an assumed μ* of 0.13, the conventional value (arXiv:cond-mat/9604124), which we take at the phonons' root mean square energy", "program": "dft", "known_error": "In our tests on 11 heavy superconductors it gave 0.4 to 3.4 times the measured transition temperatures, and typically 0.8 times."}, "notes": ["The mesh of phonons stands for a supercell 12 Å wide. The electrons' smearing of 0.4 eV, with which the phonons were calculated, can hide a weak charge-density wave. For the sums over the Fermi surface, the phonons and their coupling were interpolated onto a much denser mesh.", "A transition temperature of zero means that none was found down to 0.1 K.", "Our own script gets the gap at 0 K, which is Δ and not 2Δ, from the isotropic transition by Mitrović's fit, the coherence length from that gap, and the penetration depth from λ and the plasma energy, as means over directions for a crystal without defects.", "It's in PBEsol since the DFT code's linear response in r²SCAN doesn't take spin–orbit coupling."], "caution": "Some of these results are doubtful; see the notes after them.", "structure": {"cell": {"a": 5.763, "b": 6.227, "c": 2.962}, "sites": [["Pt", "2a", 0, 0, 0], ["Ge", "4g", 0.168, 0.3732, 0]], "relaxed_in": "r²SCAN", "starting_structure": "a measured one from the Crystallography Open Database"}, "values": {"electron_phonon_coupling_lambda": 0.38, "lambda_by_the_element_that_moves": {"Pt": 0.16, "Ge": 0.22}, "three_lowest_branches_share_of_lambda_percent": 36, "most_strongly_coupled_share_of_the_zone_that_gives_half_of_lambda_percent": 40, "superconducting_temperature_K": 0.15, "superconducting_temperature_at_other_mu_star_K": {"0.10": 0.4, "0.16": 0}, "superconducting_temperature_anisotropic_K": 0.17, "superconducting_temperature_by_mcmillans_formula_K": 0.18, "superconducting_temperature_by_allen_and_dynes_formula_K": 0.18, "superconducting_gap_meV": 0.023, "london_penetration_depth_nm": 59, "coherence_length_nm": 3800, "sommerfeld_coefficient_with_phonon_enhancement_mJ_per_K2_per_mol_of_formula_units": 3.1, "states_of_both_spins_at_fermi_level_per_eV_per_atom": 0.32, "plasma_energy_eV": 3.9, "root_mean_square_fermi_speed_1e6_m_per_s": 0.57, "coupling_weighted_logarithmic_mean_phonon_energy_meV": 13, "coupling_weighted_root_mean_square_phonon_energy_meV": 17, "lambda_times_mean_square_phonon_energy_meV2": 110, "phonon_energy_below_which_half_of_lambda_lies_meV": 13, "highest_phonon_energy_meV": 31}, "ground_state": {"method": "r²SCAN", "program": "dft", "energy_above_hull_meV_per_atom": 16, "magnetic_order": "none"}, "notes_on_the_results": {"notes": ["The values aren't for the structure given, but for the one to which it relaxes again in PBEsol without spin–orbit coupling, where its volume is 1.5% smaller.", "The density of states is averaged over much less than 0.1 eV, and a mean over that range differs from it.", "The anisotropic transition temperature is from equations that let the gap vary over the Fermi surface, and follow the density of states away from the Fermi level. At a quarter of that temperature, the middle 90% of the states at the Fermi level have gaps of 0.020 to 0.031 meV, a spread of 44% of their mean. With a transition under 1 K, that spread is unsure, and isn't among the values.", "With an eighth of the points on the mesh for the Fermi surface, λ comes out 2% lower, and the transition within 0.1 K. The full mesh's density of states is within 3% of the converged one. The phonons' own mesh wasn't refined. At q = (0, 0, 0.5), q = (0, 0.5, 0), q = (0.5, 0, 0) and q = (0.5, 0.5, 0.5) in the reciprocal axes of the cell that is given, where a distortion would double the primitive cell, the phonons are merely interpolated, so an instability there could be missed.", "The remaining notes are on the crystal's structure and ground state.", "Learned potentials relaxed some other structures of this formula and put them higher, and DFT didn't calculate them, so one may still be lower."]}, "run_times": {"this_property": ["PBEsol single point, 2 runs (6 atoms): 5 s (90 k-points) and 13 s (882 k-points) on 4 vCPUs (AMD EPYC).", "PBEsol relaxation (6 atoms, 360 k-points, 6 steps): 17 s on 4 vCPUs (Intel Xeon).", "PBEsol+SOC DFPT electron–phonon coupling with its ground state, Boltzmann resistivity and Eliashberg equations (6 atoms, 324 k-points, 12-point q-mesh, 6,144-point fine k- and q-mesh): 85 min on 60 vCPUs (Intel Xeon).", "Together these used 85 vCPU-hours."]}}